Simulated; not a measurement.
{"formula": "AcUN3", "space_group": "Pm-3m", "property": "refractive index and optical absorption", "method": {"name": "r²SCAN with spin–orbit coupling, by independent particles, with the shift that would give HSE06's gap without the coupling, and without excitons, local fields or phonons", "program": "dft", "known_error": "In our tests it missed 15 measured gaps of compounds of Tl, Pb or Bi by 0.4 eV on average, mostly too low, and eight refractive indices were 4% too high."}, "notes": ["Each transition is smeared by 0.1 eV, which limits how well an onset is placed.", "The remaining notes are on the crystal's structure and ground state.", "In our tests against measurement, r²SCAN bound U₂N₃ too strongly, by 0.12 to 0.15 eV per atom, though it had UN's formation energy right.", "The gap in r²SCAN is typically 20 to 30% too narrow, by our tests.", "With spin–orbit coupling a gap in r²SCAN is usually too narrow, so it needn't be nearer the real one than the gap without."], "caution": "Some of these results are doubtful; see the notes after them.", "structure": {"cell": {"a": 4.309}, "sites": [["Ac", "1a", 0, 0, 0], ["U", "1b", 0.5, 0.5, 0.5], ["N", "3c", 0, 0.5, 0.5]], "relaxed_in": "r²SCAN", "starting_structure": "a calculated one from the Open Quantum Materials Database"}, "values": {"refractive_index_at_long_wavelengths": 3.04, "electronic_permittivity": 9.27, "refractive_index_at_589_nm": 3.69, "abbe_number": null, "onset_of_direct_absorption_at_1_per_μm_eV": 1.94, "onset_above_band_gap_eV": 0.54, "onset_of_direct_absorption_at_10_per_μm_eV": 2.25, "direct_absorption_at_589_nm_per_μm": 3.9, "efficiency_of_an_ideal_solar_cell_0.5_μm_thick_by_direct_absorption_percent": 18.4}, "ground_state": {"method": "r²SCAN", "program": "dft", "energy_above_hull_meV_per_atom": 52, "magnetic_order": "none"}, "notes_on_the_results": {"notes": ["Every transition is moved up by 0.75 eV, which without the coupling would make the least direct gap 2.11 eV, as in HSE06. The coupling narrows r²SCAN's least direct gap by 0.51 eV, to 0.86 eV, which the shift makes 1.60 eV. It narrows r²SCAN's band gap by 0.71 eV, and the same change turns the 2.11 eV in HSE06 into 1.40 eV.", "Direct absorption that is under 1 per μm, but can still matter in a thick piece, begins at the least direct gap of 1.60 eV. The absorption at 589 nm is rough: near that height above the edge, a sum on this k-mesh without the coupling is up to 20% off the converged absorption. The absorption that is given below without the coupling is the converged one.", "Up to 9 eV, the mean ε₂, smoothed by 0.1 eV, has peaks of 8.2 at 3.4 eV, 11 at 5.7 eV and 11 at 7.1 eV.", "Light of 589 nm lies above the direct gap, so the index there is the real part of a complex one, which we haven't tested and which can change fast with the wavelength. The index rises by 0.0600 from 656 to 486 nm, for an Abbe number of 45.0, which doesn't count, since the crystal absorbs at or near those wavelengths.", "Sunlight (AM1.5G) offers 32.9 mA/cm² above the band gap of 1.40 eV, of which a film 500 nm thick on a mirror, with no reflection at its front, absorbs 18.4 by direct transitions. With only the radiative loss of a perfect absorber with that gap, a film's efficiency would be 18.4%.", "Without the coupling, by the same functional and shift, absorption would reach 1 per μm at 2.36 eV, which is 0.25 eV above its band gap of 2.11 eV; the index at 589 nm would be 3.49; a film's efficiency would be 14.6%.", "With an empty 5f shell, the real absorption can begin far under HSE06's gap. UO₃'s begins about 1 eV under it (Wei et al., Chem. Sci. 16, 6744, 2025), and uranyl salts absorb from 2.5 eV (Skrodzki et al., Sci. Rep. 8, 11629, 2018), though our HSE06 gives UO₂F₂ a gap of 5.0 eV. r²SCAN misplaces the f levels of uranium, so the transitions from or to them are unreliable.", "The remaining notes are on the crystal's structure and ground state.", "The crystal lies 52 meV per atom above another structure of this formula, one built by analogy with a form of LaUN₃, in space group Pnma."]}, "run_times": {"this_property": ["r²SCAN single point (5 atoms, 108 k-points): 3 s on 4 vCPUs (AMD EPYC).", "HSE06 single point (5 atoms, 256 k-points): 52 s on 16 vCPUs (Intel Xeon).", "r²SCAN+SOC single point with band energies (5 atoms, 108 k-points, with a search for the band edges over many further k-points): 9 s on 16 vCPUs (AMD EPYC).", "r²SCAN+SOC single point with independent-particle optics (5 atoms, 500 k-points, 62,500-point k-mesh for the optics, 84 empty bands): 11 min on 16 vCPUs (AMD EPYC).", "r²SCAN single point with independent-particle optics (5 atoms, 500 k-points, 62,500-point k-mesh for the optics, 42 empty bands): 75 s on 16 vCPUs (AMD EPYC).", "r²SCAN single point with independent-particle optics (5 atoms, 256 k-points, 42 empty bands, k·p interpolation between the k-points): 25 s on 4 vCPUs (AMD EPYC).", "Together these used 3.5 vCPU-hours."]}}